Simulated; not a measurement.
{"formula": "W2AlSi", "space_group": "P4mm", "property": "orbital make-up of the electronic states", "method": {"name": "r²SCAN, with Löwdin's projections of the states", "program": "our DFT code", "known_error": "In our tests on 61 crystals, our DFT code and VASP agreed within 0.05 eV on a centre and 1 point on a share nine times in ten, but another choice of orbitals often changes a share by 10 to 60% of itself, and typically moves a centre by 0.1 eV, or by 0.3 for an early metal's d and 0.7 for a metal's p."}, "notes": ["Our DFT code projects the states on free atoms' orbitals, made orthogonal by Löwdin's method, and our own script averages over energy, so counts and shares are approximate.", "A shell's centre is the mean energy of the middle 80% of its filled states, over all its element's atoms, and its marks are the means around their 10% and 90% points. Its count includes its share of the bonds, so a formally empty shell has one too.", "Energies are from the Fermi level, and states are counted down to −17 eV. A shell may have gaps between its marks, so its centre is a mean and needn't be a level. Weight in a distant band can pull a mark far out, and the centre too.", "Densities of states are of both spins, and are converged to about 5%, except beside narrow peaks and in dips. Those at the Fermi level are averaged over about 0.1 eV, so beside a steep edge they take in its tail.", "The rest of the states lies in shells that aren't named, such as most elements' outer s, or in no orbital, as between the atoms. Most metals' empty p shells aren't projected on, so their neighbours' counts and shares take in part of that weight.", "These states are calculated without spin–orbit coupling, which would split W 5d."], "values": {"filled_shells": {"W 5d": {"electrons_per_atom": 5.1, "centre_eV": -2.71, "lower_mark_eV": -5.7, "upper_mark_eV": -0.8}, "Al 3p": {"electrons_per_atom": 2.2, "centre_eV": -4.23, "lower_mark_eV": -9.9, "upper_mark_eV": -0.9}, "Si 3p": {"electrons_per_atom": 2.8, "centre_eV": -4.32, "lower_mark_eV": -8.0, "upper_mark_eV": -1.5}}, "states_at_the_fermi_level_per_eV_per_atom": 0.27, "mean_states_per_eV_per_atom_in_ranges_from_the_fermi_level": {"−1.5 to 0 eV": 0.61, "−0.3 to 0 eV": 0.25, "0 to 0.3 eV": 0.32, "0 to 1.5 eV": 0.29}, "shares_at_the_fermi_level_percent": {"W 5d": 75, "Al 3p": 6, "Si 3p": 5, "the rest": 13}, "states_at_the_fermi_level_per_eV_per_atom_of_its_element": {"W 5d": 0.41, "Al 3p": 0.065, "Si 3p": 0.056}}, "structure": {"cell": {"a": 3.201, "c": 5.682}, "sites": [["W", "1a", 0, 0, 0], ["W", "1b", 0.5, 0.5, 0.2673], ["Al", "1a", 0, 0, 0.5184], ["Si", "1b", 0.5, 0.5, 0.7641]], "relaxed_in": "r²SCAN", "starting_structure": "a calculated one from the Alexandria database"}, "ground_state": {"method": "r²SCAN", "program": "our DFT code", "energy_above_hull_meV_per_atom": 37, "magnetic_order": "none"}, "notes_on_the_results": {"notes": ["Within 1.5 eV of the Fermi level the density of states, per eV and atom and averaged over about 0.1 eV, is highest (0.92) at −1.05 eV. Within 1.5 eV of the Fermi level it is lowest (0.22) at +0.95 eV."]}, "run_times": {"this_property": ["Our DFT code, r²SCAN single point with density of states (4 atoms, 726 k-points, 4,800-point k-mesh for the density of states): 23 s on 4 vCPUs (AMD EPYC)."]}}